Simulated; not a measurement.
{"formula": "Co2SeS", "space_group": "P2", "property": "band gap", "method": {"name": "HSE06, without phonons or spin–orbit coupling", "program": "dft", "known_error": "In our tests on 44 magnetic insulators of 3d metals, HSE06 missed the measured gap, mostly an edge of absorption, by 0.7 eV on average, and was usually too wide."}, "notes": ["Whether the gap is direct is judged in the zone of the magnetic cell, which is twice as large as the crystal's primitive cell and folds its bands.", "HSE06 can open a false gap in a magnetic chalcogenide, pnictide or intermetallic compound of V, Cr, Fe, Co or Ni that is really a metal, or make a real gap far too wide: in one of our tests three times the measured one.", "The remaining notes are on the crystal's structure and ground state.", "Without a U, r²SCAN+rVV10 can turn an insulating sulfide or selenide with moments into a metal, as r²SCAN did GaV₄S₈ in our tests, though most such metals had no gap in HSE06 either.", "r²SCAN+rVV10 can give a metal moments that are too large, or that the real one lacks, and can choose the wrong order.", "r²SCAN puts the magnetic metals Cr, Fe and Co too low in energy beside many of their compounds, so this crystal's energy above the hull may be too high."], "structure": {"cell": {"a": 3.591, "b": 5.172, "c": 3.772, "beta": 90.3}, "sites": [["Co", "1a", 0, 0, 0], ["Co", "1d", 0.5, 0.0337, 0.5], ["Se", "1b", 0, 0.7337, 0.5], ["S", "1c", 0.5, 0.2551, 0]], "relaxed_in": "r²SCAN+rVV10", "starting_structure": "a calculated one from the Alexandria database"}, "values": {"band_gap_eV": 0.98, "gap_type": "indirect", "least_direct_gap_eV": 1.18}, "ground_state": {"method": "r²SCAN+rVV10", "program": "dft", "energy_above_hull_meV_per_atom": 126, "band_gap_eV": 0.0, "magnetic_order": "antiferromagnetic"}, "notes_on_the_results": {"notes": ["The structure was relaxed as a metal's, since r²SCAN+rVV10 leaves it no gap.", "The remaining notes are on the crystal's structure and ground state.", "The crystal's structure is within 0.1 Å of space group Pmm2.", "The crystal's relaxation began in space group Amm2 with 4 atoms in the primitive cell, and didn't keep that symmetry."]}, "run_times": {"this_property": ["HSE06 single point with band energies, 2 runs (8 atoms, 150 k-points, bands at 11 k-points, spin-polarised): 2.3 to 2.5 min each on 16 vCPUs (AMD EPYC).", "PBEsol+U single point, 8 runs (8 atoms, 3×3×3 k-mesh, spin-polarised): 10 to 15 s each on 4 vCPUs (AMD EPYC), summing to 1.7 min.", "PBEsol+U search for the lowest filling of the orbitals (8 atoms, 3×3×3 k-mesh, spin-polarised, light settings): 15 s on 4 vCPUs (AMD EPYC).", "Together these used 84 vCPU-minutes."]}}